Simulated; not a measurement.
{"formula": "Ca3Zr2NbN6", "space_group": "C2/m", "property": "electric field gradients and quadrupole couplings", "method": {"name": "r²SCAN", "program": "dft", "known_error": "In our tests on 74 crystals, 83 quadrupole couplings of various elements lay typically 10% from the measured ones, and within 25% four times in five, though small ones can be far off."}, "notes": ["The gradients are for atoms at rest. Vzz is the tensor's principal value of largest size. A coupling is the size of eQVzz/h, for the isotope's tabulated quadrupole moment Q (Stone, IAEA, INDC(NDS)-0833, 2021). A site's number counts its element's sites in the structure's order."], "caution": "Some of these results are doubtful; see the notes after them.", "structure": {"cell": {"a": 5.649, "b": 9.783, "c": 5.88, "beta": 108.7}, "sites": [["Ca", "2a", 0, 0, 0], ["Ca", "4g", 0, 0.3336, 0], ["Zr", "4h", 0, 0.1666, 0.5], ["Nb", "2d", 0, 0.5, 0.5], ["N", "4i", 0.2471, 0, 0.7138], ["N", "8j", 0.2333, 0.338, 0.714]], "relaxed_in": "r²SCAN", "starting_structure": "a calculated one from the Alexandria database"}, "values": {"sites": {"Ca1": {"Vzz_1e21_V_per_m2": -2.54, "asymmetry": 0.48, "isotope": "43Ca", "quadrupole_coupling_size_MHz": 2.5, "highest_NQR_line_MHz": 0.524}, "Ca2": {"Vzz_1e21_V_per_m2": -2.38, "asymmetry": 0.17, "isotope": "43Ca", "quadrupole_coupling_size_MHz": 2.35, "highest_NQR_line_MHz": 0.503}, "Zr": {"Vzz_1e21_V_per_m2": 1.98, "asymmetry": 0.06, "isotope": "91Zr", "quadrupole_coupling_size_MHz": 8.41, "highest_NQR_line_MHz": 2.52}, "Nb": {"Vzz_1e21_V_per_m2": 0.3, "asymmetry": 0.58, "Vzz_axis": "along c", "isotope": "93Nb", "quadrupole_coupling_size_MHz": 2.29, "highest_NQR_line_MHz": 0.37}, "N1": {"Vzz_1e21_V_per_m2": 0.51, "asymmetry": 0.3, "isotope": "14N", "quadrupole_coupling_size_MHz": 0.25, "highest_NQR_line_MHz": 0.207}, "N2": {"Vzz_1e21_V_per_m2": 0.48, "asymmetry": 0.17, "isotope": "14N", "quadrupole_coupling_size_MHz": 0.239, "highest_NQR_line_MHz": 0.19}}}, "ground_state": {"method": "r²SCAN", "program": "dft", "energy_above_hull_meV_per_atom": 8, "magnetic_order": "none"}, "notes_on_the_results": {"notes": ["At Nb, a coarser mesh of k-points changes the gradient by 13%.", "By Löwdin's projections, Nb's d orbitals hold 3.47 electrons, and dxy + dx²−y² − (dxz + dyz)/2 − dz² is −0.03, with z along the axis of Vzz. These counts move charge from anions to cations, so they compare only between sites with like neighbours, and to about 0.03 electron. A positive imbalance makes Vzz more positive, but uneven p orbitals, which aren't counted, often outweigh it.", "At Ca1, Ca2, Zr, N1 and N2, a coarser mesh of k-points may change the gradient by up to a quarter, or by 0.04 × 10²¹ V/m² where it is small.", "The remaining notes are on the crystal's structure and ground state.", "The ground state's Fermi level lies about 1.0 eV above a gap of about 0.6 eV, with 1 electron between them for every 12 atoms."]}, "run_times": {"this_property": ["r²SCAN single point with electric field gradients, 2 runs (12 atoms): 9 s (576 k-points) and 13 s (11×11×11 k-mesh) on 16 vCPUs (AMD EPYC).", "r²SCAN single point (12 atoms, 576 k-points): 13 s on 16 vCPUs (AMD EPYC).", "Together these used 9.3 vCPU-minutes."]}}